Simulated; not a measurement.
{"material": "ZrO2 with Mg on 3.12% of the cation sites, compensating vacancies on 1.56% of the O sites and uncompensated vacancies on 3.12% of the O sites, stress-free", "series": ["ZrO2 with 1 Mg on cation sites, 1 anion vacancy and n uncompensated anion vacancies, in a cell of 32 formula units, stress-free: the number n changes", "Fluorite oxides with 1 Mg on cation sites, 1 anion vacancy and 2 uncompensated anion vacancies, in a cell of 32 formula units, stress-free: the host changes", "ZrO2 with 1 X on cation sites, 1 anion vacancy and 2 uncompensated anion vacancies, in a cell of 32 formula units, stress-free: the element X changes"], "method": "Plane-wave PAW DFT in our DFT code, with static nuclei, in a neutral periodic cell of 32 formula units, Zr31MgO61. Structures were searched with the learned potential PET-MAD, which also proposed the steps, and relaxed on r²SCAN+rVV10's forces at the k-point (¼, ¼, ¼). Values in r²SCAN, PBEsol and LDA are each relaxed again in that functional, on its own lattice, and HSE06's are single points on the r²SCAN+rVV10 structures. Energies, gaps and charges are taken on four k-points that include Γ, after a search for lower electronic states, which also tries spin in the main method, and in the others if the gap is narrow. A gap is between the last filled and the first empty level there, a defect's included. The smooth cutoff is centred at 570 eV, or 510 eV in HSE06. The cell's edges are free and its angles held. The polar phase's long axis is a, its polar and spacer layers alternate along b, and its polar axis is c. Space groups are those of the pure oxides. The starting state was tested for a plateau by relaxing its atoms further, towards 0.001 eV/Å, and then its cell if they moved, and any fall of over 0.5 meV per formula unit was kept. The reversed states and any minimum on a route weren't tested so. The cations are in one fixed quasi-random arrangement. Coordinations are Hoppe's effective ones, with their weighted bond lengths. The dopants' and vacancies' sites aren't searched again in the reversed state, so it can differ in energy. Uniform reversal is a climbing elastic band on which the rows of anions along c are held in step, as is the ions' net shift along a and b. The atoms are otherwise free. A barrier is its top over the starting state. That top wasn't tested for a second unstable direction, so a lower way may lie beside it. The polarisation is half the charge that a reversal moves along c, by Berry phases. Those phases, and the images' and the reversed state's energies, are at (¼, ¼, ¼). The steepest slope is the field along c at which the band's own path would run downhill throughout. Nothing is relaxed in a field, so it only estimates the intrinsic coercive field. Real films switch by nuclei and moving walls, at lower fields.", "known_errors": ["The checks against measurements give mean differences, for r²SCAN+rVV10 unless another method is named. Our marks were set beforehand. A value's is in brackets, and changes between compositions or stresses have to be within 50% of their size, with 80% going the right way.", "The polarisation by the tetragonal route, against spontaneous ones inferred from Y-doped HfO2 films: 12% off on 3 values (mark 20%). This met our marks.", "That polarisation, against √3 times the remanent one of (111) HfO2 films with Ce, Y or Zr: 2.1 times as large on 5 values (mark 20%); the changes are 46% off; 2 of 2 go the right way. This missed our marks. A remanent value counts only the part of a film that is polar and switches.", "The steepest slope of a uniform reversal's energy against its polarisation, on the route where it's least, against the coercive fields along c of (111) HfO2 films with Ce, Y or Zr: 7.7 times as large on 5 values (mark 50%). This missed our marks. Films switch by nuclei and moving walls.", "Barriers have no measured values. Other dopants weren't checked, nor the effects of vacancies or strain.", "VASP's r²SCAN+rVV10 differs by 4% on 22 barriers (of 74 meV per formula unit on average).", "In undoped crystals, on 24 barriers (of 106 meV per formula unit on average), the differences from the RPA are 5% for r²SCAN+rVV10, 7% for r²SCAN, 5% for PBEsol, 9% for LDA and 12% for HSE06.", "The free path is searched twice, the second time harder, and the lower sound one is kept. ", "Our DFT code warns that the Berry phases' mesh is coarse, but 2×2×4 k-points changed 15 polarisations by 0.3% at most.", "Another quasi-random arrangement of the dopants changed 48 uniform barriers by 11% on average, and 37 meV per formula unit at most."], "starting_state": {"r²SCAN+rVV10": {"a_b_c_A": [5.241, 5.058, 5.083], "volume_per_cation_site_A3": 33.69, "by_element": {"Mg": {"coordination": 5.7, "bond_A": 2.123, "bader_charge_e": 1.77}, "Zr": {"coordination": 6.4, "bond_A": 2.14, "bader_charge_e": 2.61}, "O": {"coordination": 3.4, "bond_A": 2.14, "bader_charge_e": -1.35}}, "mean_anion_shifts_from_fluorite_A": {"tetragonal_along_a": 0.343, "polar_along_c": 0.27, "antipolar_along_c": 0.262}}, "gap_eV": {"r²SCAN+rVV10": 1.56, "HSE06": 2.22}}, "uniform_reversal": {"by the tetragonal structure": {"motion": "The threefold oxygens go back through their fluorite sites, and the same layers end polar.", "barrier_meV_per_formula_unit": {"r²SCAN+rVV10": 42.5, "r²SCAN": 41.3, "PBEsol": 41.3, "HSE06": 40.3}, "polarisation_uC_per_cm2": {"r²SCAN+rVV10": 49.7, "r²SCAN": 47.7, "PBEsol": 50.6, "LDA": 52.2}, "steepest_slope_as_a_field_there_and_back_MV_per_cm": {"r²SCAN+rVV10": [7.2, 7.0], "r²SCAN": [6.6, 6.9], "PBEsol": [6.8, 7.4], "LDA": [9.9, 7.4]}, "reversed_state's_energy_meV_per_formula_unit": {"r²SCAN+rVV10": 19.9, "r²SCAN": 19.2, "PBEsol": 17.6, "LDA": 19.3}, "r²SCAN+rVV10": {"tetragonal_minimum": "yes", "anions'_mean_travel_against_the_cations_A": 0.553, "effective_charge_of_an_anion_over_that_travel_e": -1.98, "images": {"charge_switched_uC_per_cm2": [0.0, 7.6, 15.6, 23.7, 29.8, 36.2, 42.3, 51.6, 61.5, 70.1, 76.3, 88.5, 99.4], "energy_meV_per_formula_unit": [0.0, 5.7, 16.1, 20.7, 18.4, 13.5, 10.6, 14.9, 27.8, 39.5, 42.5, 31.4, 19.9], "largest_force_left_eV_per_A": 0.07}}, "top": {"r²SCAN+rVV10": {"a_b_c_A": [5.229, 5.081, 5.091], "volume_per_cation_site_A3": 33.82, "by_element": {"Mg": {"coordination": 5.6, "bond_A": 2.117, "bader_charge_e": 1.77}, "Zr": {"coordination": 6.1, "bond_A": 2.134, "bader_charge_e": 2.61}, "O": {"coordination": 3.2, "bond_A": 2.134, "bader_charge_e": -1.36}}, "mean_anion_shifts_from_fluorite_A": {"tetragonal_along_a": 0.304, "polar_along_c": -0.146, "antipolar_along_c": -0.119}}, "gap_eV": {"r²SCAN+rVV10": 1.59, "HSE06": 2.24}}}, "with the layers changing roles": {"motion": "The spacer layers turn polar as the polar ones turn into spacers. Halfway is the Pbcn structure, or the tetragonal one where the antipolar shift vanishes.", "barrier_meV_per_formula_unit": {"r²SCAN+rVV10": 37.5, "r²SCAN": 36.4, "PBEsol": 37.5, "HSE06": 36.3}, "polarisation_uC_per_cm2": {"r²SCAN+rVV10": 47.2, "r²SCAN": 44.9, "PBEsol": 48.1, "LDA": 49.4}, "steepest_slope_as_a_field_there_and_back_MV_per_cm": {"r²SCAN+rVV10": [7.1, 3.3], "r²SCAN": [7.2, 3.0], "PBEsol": [7.3, 3.2], "LDA": [8.0, 5.8]}, "reversed_state's_energy_meV_per_formula_unit": {"r²SCAN+rVV10": 29.1, "r²SCAN": 28.2, "PBEsol": 28.5, "LDA": 29.0}, "antipolar_shift_near_halfway_A": {"r²SCAN+rVV10": 0.02, "r²SCAN": 0.03, "PBEsol": 0.02, "LDA": 0.01}, "r²SCAN+rVV10": {"anions'_mean_travel_against_the_cations_A": 0.511, "effective_charge_of_an_anion_over_that_travel_e": -2.04, "images": {"charge_switched_uC_per_cm2": [0.0, 3.1, 8.1, 16.6, 25.7, 34.2, 40.8, 44.5, 44.7, 56.1, 65.5, 73.5, 80.9, 87.8, 94.4], "energy_meV_per_formula_unit": [0.0, 1.1, 6.4, 18.5, 22.7, 18.0, 14.6, 14.6, 14.5, 21.9, 32.5, 37.5, 35.9, 31.5, 29.1], "largest_force_left_eV_per_A": 0.07}}, "top": {"r²SCAN+rVV10": {"a_b_c_A": [5.222, 5.084, 5.087], "volume_per_cation_site_A3": 33.76, "by_element": {"Mg": {"coordination": 4.7, "bond_A": 2.066, "bader_charge_e": 1.77}, "Zr": {"coordination": 6.2, "bond_A": 2.138, "bader_charge_e": 2.61}, "O": {"coordination": 3.3, "bond_A": 2.137, "bader_charge_e": -1.36}}, "mean_anion_shifts_from_fluorite_A": {"tetragonal_along_a": 0.296, "polar_along_c": -0.127, "antipolar_along_c": 0.111}}, "gap_eV": {"r²SCAN+rVV10": 1.44, "HSE06": 2.08}}}, "across the cation planes": {"motion": "The threefold oxygens go on through a plane of cations, by the Pbcm structure. That moves charge the opposite way to the other two routes.", "barrier_meV_per_formula_unit": {"r²SCAN+rVV10": 118.8, "r²SCAN": 132.0, "PBEsol": 120.1, "LDA": 113.3, "HSE06": 152.2}, "polarisation_uC_per_cm2": {"r²SCAN+rVV10": 65.9, "r²SCAN": 67.3, "PBEsol": 65.7, "LDA": 65.9}, "steepest_slope_as_a_field_there_and_back_MV_per_cm": {"r²SCAN+rVV10": [12.4, 11.9], "r²SCAN": [13.5, 13.1], "PBEsol": [12.9, 12.5], "LDA": [12.6, 11.8]}, "reversed_state's_energy_meV_per_formula_unit": {"r²SCAN+rVV10": 15.4, "r²SCAN": 15.0, "LDA": 15.7}, "r²SCAN+rVV10": {"anions'_mean_travel_against_the_cations_A": 0.73, "effective_charge_of_an_anion_over_that_travel_e": -1.99, "images": {"charge_switched_uC_per_cm2": [0.0, 7.3, 17.8, 30.9, 48.3, 69.2, 84.4, 99.2, 112.4, 122.9, 131.8], "energy_meV_per_formula_unit": [0.0, 5.5, 26.7, 60.5, 99.5, 118.9, 107.9, 78.6, 45.7, 23.4, 15.4], "largest_force_left_eV_per_A": 0.07}}, "top": {"r²SCAN+rVV10": {"a_b_c_A": [5.285, 5.023, 4.941], "volume_per_cation_site_A3": 32.79, "by_element": {"Mg": {"coordination": 5.0, "bond_A": 2.028, "bader_charge_e": 1.76}, "Zr": {"coordination": 6.0, "bond_A": 2.128, "bader_charge_e": 2.59}, "O": {"coordination": 3.1, "bond_A": 2.115, "bader_charge_e": -1.35}}, "mean_anion_shifts_from_fluorite_A": {"tetragonal_along_a": 0.375, "polar_along_c": 0.637, "antipolar_along_c": 0.637}}, "gap_eV": {"r²SCAN+rVV10": 1.19, "HSE06": 1.8}}}}, "easiest_uniform_route": {"r²SCAN+rVV10": "with the layers changing roles", "r²SCAN": "with the layers changing roles", "PBEsol": "with the layers changing roles", "HSE06": "with the layers changing roles"}, "lowest_free_path_found": {"no_result": "PET-MAD would relax an uncompensated vacancy as a charged one, so it searched for a free path with those filled. "}, "changes": {"from": "ZrO2 with Mg on 3.12% of the cation sites and compensating vacancies on 1.56% of the O sites, stress-free", "the barrier to uniform reversal by the tetragonal structure, in meV per formula unit": {"r²SCAN+rVV10": 11.7, "r²SCAN": 10.4, "PBEsol": 11.2, "HSE06": 9.8, "methods_agree_on_the_sign": "yes"}, "the barrier to uniform reversal with the layers changing roles, in meV per formula unit": {"r²SCAN+rVV10": -3.7, "r²SCAN": -3.3, "PBEsol": -2.9, "HSE06": -3.3, "methods_agree_on_the_sign": "yes"}, "the barrier to uniform reversal across the cation planes, in meV per formula unit": {"r²SCAN+rVV10": -6.1, "r²SCAN": -3.9, "PBEsol": -9.2, "LDA": -13.3, "HSE06": -2.8, "methods_agree_on_the_sign": "yes"}, "the polarisation that reverses by the tetragonal structure, in μC/cm²": {"r²SCAN+rVV10": 0.4, "r²SCAN": 0.3, "PBEsol": 0.6, "LDA": 0.5, "methods_agree_on_the_sign": "too close to tell"}, "the polarisation that reverses across the cation planes, in μC/cm²": {"r²SCAN+rVV10": 0.3, "r²SCAN": 0.3, "PBEsol": 0.3, "LDA": 0.4, "methods_agree_on_the_sign": "too close to tell"}}, "r²SCAN+rVV10_structure_at_the_top_with_the_layers_changing_roles": {"cell_A": [[10.445, 0.0, 0.0], [0.0, 10.168, 0.0], [0.0, 0.0, 10.174]], "fractional_positions": {"Mg": "0.0232 0.0036 0.0397", "Zr": "0.0092 0.9963 0.5270; 0.9882 0.2443 0.2650; 0.9943 0.2468 0.7785; 0.0057 0.4973 0.0223; 0.0071 0.4865 0.5222; 0.9890 0.7544 0.2725; 0.0173 0.7242 0.7628; 0.2364 0.9939 0.2772; 0.2330 0.9930 0.7813; 0.2568 0.2522 0.0294; 0.2587 0.2542 0.5262; 0.2373 0.4966 0.2774; 0.2436 0.4918 0.7826; 0.2562 0.7579 0.0304; 0.2593 0.7592 0.5290; 0.5086 0.9960 0.0263; 0.5045 0.0007 0.5204; 0.4911 0.2560 0.2764; 0.4904 0.2563 0.7748; 0.5034 0.4972 0.0271; 0.5078 0.4958 0.5255; 0.4918 0.7543 0.2793; 0.4955 0.7556 0.7749; 0.7463 0.9932 0.2683; 0.7345 0.0059 0.7647; 0.7585 0.2471 0.0244; 0.7604 0.2585 0.5216; 0.7434 0.5012 0.2700; 0.7460 0.4965 0.7780; 0.7465 0.7364 0.0328; 0.7602 0.7582 0.5317", "O": "0.1629 0.1161 0.1325; 0.0836 0.1074 0.3762; 0.1661 0.1069 0.6241; 0.0825 0.1006 0.8739; 0.1011 0.3691 0.1495; 0.1457 0.3674 0.4001; 0.1081 0.3641 0.6493; 0.1426 0.3678 0.9028; 0.1573 0.6099 0.1215; 0.0825 0.6097 0.3792; 0.1585 0.6210 0.6477; 0.1099 0.8639 0.1519; 0.1420 0.8643 0.3999; 0.1098 0.8664 0.6446; 0.1319 0.8482 0.8936; 0.4180 0.1485 0.1191; 0.3354 0.1418 0.3743; 0.4172 0.1490 0.6205; 0.3310 0.1429 0.8718; 0.3516 0.3878 0.1492; 0.3938 0.3861 0.3991; 0.3566 0.3886 0.6471; 0.3947 0.3841 0.8988; 0.4160 0.6445 0.1278; 0.3319 0.6420 0.3783; 0.4151 0.6444 0.6272; 0.3368 0.6382 0.8804; 0.3579 0.8916 0.1480; 0.3903 0.8843 0.4004; 0.3572 0.8885 0.6504; 0.3935 0.8830 0.8984; 0.6607 0.1066 0.1233; 0.5831 0.1046 0.3665; 0.6597 0.1153 0.6187; 0.5828 0.1127 0.8738; 0.6024 0.3772 0.1519; 0.6436 0.3654 0.3996; 0.6087 0.3734 0.6522; 0.6451 0.3711 0.8993; 0.5823 0.6034 0.3694; 0.6618 0.6183 0.6365; 0.5997 0.6240 0.8954; 0.6042 0.8584 0.1440; 0.6452 0.8644 0.3970; 0.6045 0.8721 0.6460; 0.6585 0.8732 0.8968; 0.9068 0.1313 0.1266; 0.8320 0.1391 0.3748; 0.9130 0.1411 0.6246; 0.8348 0.1370 0.8718; 0.8497 0.3739 0.1492; 0.8960 0.3807 0.3973; 0.8564 0.3858 0.6489; 0.8942 0.3821 0.8975; 0.8955 0.6230 0.1391; 0.8286 0.6449 0.3795; 0.9126 0.6352 0.6201; 0.8597 0.6496 0.8816; 0.8536 0.8714 0.1391; 0.8942 0.8851 0.3996; 0.8611 0.8806 0.6682"}}, "run_times": ["tighter r²SCAN+rVV10 relaxations of the phases in our DFT code, 4 runs (93 atoms): 59 to 67 s each on 8 vCPUs (AMD EPYC 9755).", "one route's r²SCAN+rVV10 relaxations and elastic bands in our DFT code, with starts and steps from PET-MAD, 3 runs (93 atoms): 1,379 to 5,217 s each on 8 vCPUs (AMD EPYC 9755).", "a search for paths with PET-MAD, and its r²SCAN+rVV10 saddles in our DFT code, 2 runs (93 atoms): 1,514 to 3,046 s each on 16 vCPUs (AMD EPYC 9755, Intel Xeon 6975P-C).", "r²SCAN+rVV10 single points in our DFT code, with a search for lower electronic states and Bader charges (93 atoms): 2,456 s on 8 vCPUs (AMD EPYC 9755).", "the phases, bands and saddle relaxed again in r²SCAN, in our DFT code, with steps from PET-MAD (93 atoms): 3,089 s on 8 vCPUs (AMD EPYC 9755).", "tighter r²SCAN relaxations of the phases in our DFT code (93 atoms): 289 s on 8 vCPUs (AMD EPYC 9755).", "r²SCAN single points in our DFT code, with a search for lower electronic states (93 atoms): 556 s on 8 vCPUs (AMD EPYC 9755).", "the phases, bands and saddle relaxed again in PBEsol, in our DFT code, with steps from PET-MAD (93 atoms): 2,925 s on 8 vCPUs (AMD EPYC 9755).", "tighter PBEsol relaxations of the phases in our DFT code (93 atoms): 142 s on 8 vCPUs (AMD EPYC 9755).", "PBEsol single points in our DFT code, with a search for lower electronic states (93 atoms): 250 s on 8 vCPUs (AMD EPYC 9755).", "the phases, bands and saddle relaxed again in LDA, in our DFT code, with steps from PET-MAD (93 atoms): 2,938 s on 8 vCPUs (AMD EPYC 9755).", "tighter LDA relaxations of the phases in our DFT code (93 atoms): 163 s on 8 vCPUs (AMD EPYC 9755).", "LDA single points in our DFT code, with a search for lower electronic states (93 atoms): 420 s on 8 vCPUs (AMD EPYC 9755).", "HSE06 single points in our DFT code, with a search for lower electronic states (93 atoms): 156 s on one H100.", "r²SCAN+rVV10 single points in our DFT code, with a search for lower electronic states and Berry phases (93 atoms): 2,032 s on 8 vCPUs (AMD EPYC 9755).", "r²SCAN single points in our DFT code, with a search for lower electronic states and Berry phases (93 atoms): 2,060 s on 8 vCPUs (AMD EPYC 9755).", "PBEsol single points in our DFT code, with a search for lower electronic states and Berry phases (93 atoms): 429 s on 8 vCPUs (AMD EPYC 9755).", "LDA single points in our DFT code, with a search for lower electronic states and Berry phases (93 atoms): 959 s on 8 vCPUs (Intel Xeon Platinum 8124M)."]}